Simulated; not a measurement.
{"formula": "SrTaO2N", "space_group": "I4/mcm", "property": "elastic stiffness", "method": {"name": "r²SCAN, from the stresses under strains of about 1% with the atoms relaxed, at 0 K", "program": "dft", "known_error": "In our tests of r²SCAN on semiconductors and insulators without moments, the bulk modulus was typically 6% from the measured one (167 crystals), and the shear modulus 4%, mostly too high (57)."}, "notes": ["The constants are the independent ones, in Voigt's notation, with x along a and y in the plane of a and b.", "The first three moduli are a polycrystal's, as Hill's means of Reuss's and Voigt's bounds, and they give the sound speeds and the Debye temperature. The hydrostatic bulk modulus is a single crystal's, in the limit of zero pressure. The minimum conductivity is Cahill's estimate of what vibrations alone would carry in the same solid fully disordered, at high temperature, and isn't the crystal's.", "An elastically stable crystal can still have unstable vibrations.", "The values leave out spin–orbit coupling.", "The remaining notes are on the crystal's structure and ground state.", "A real form can lie above another if it is made at high pressure or temperature. DFT can also misrank two forms, as r²SCAN puts rutile above anatase, and hcp Co above bcc.", "The gap in r²SCAN is typically 20 to 30% too narrow, by our tests."], "caution": "The crystal's structure or ground state is in some doubt; see the notes after the results.", "values": {"bulk_modulus_GPa": 196, "shear_modulus_GPa": 133, "young_modulus_GPa": 325, "poisson_ratio": 0.22, "elastically_stable": true, "elastic_constants_GPa": {"C11": 327, "C12": 100, "C13": 115, "C33": 482, "C44": 128, "C66": 144}, "density_g_per_cm3": 8.07, "hydrostatic_bulk_modulus_GPa": 193, "bulk_modulus_bounds_GPa": [193, 200], "shear_modulus_bounds_GPa": [131, 134], "universal_anisotropy_index": 0.12, "bulk_over_shear_modulus": 1.48, "young_moduli_along_x_y_z_GPa": [282, 282, 421], "linear_compressibilities_along_x_y_z_per_TPa": [2.05, 2.05, 1.1], "longitudinal_sound_speed_km_per_s": 6.8, "transverse_sound_speed_km_per_s": 4.05, "mean_sound_speed_km_per_s": 4.49, "debye_temperature_K": 569, "minimum_lattice_thermal_conductivity_W_per_m_K": 1.5}, "structure": {"cell": {"a": 5.621, "c": 8.191}, "sites": [["Sr", "4b", 0, 0.5, 0.25], ["Ta", "4c", 0, 0, 0], ["O", "8h", 0.2026, 0.7026, 0], ["N", "4a", 0, 0, 0.25]], "relaxed_in": "r²SCAN", "starting_structure": "a calculated one from the Materials Project"}, "ground_state": {"method": "r²SCAN", "program": "dft", "energy_above_hull_meV_per_atom": 48, "magnetic_order": "none"}, "notes_on_the_results": {"notes": ["The remaining notes are on the crystal's structure and ground state.", "The crystal lies 48 meV per atom above another structure of this formula, one from the Materials Project in space group Pmc2_1."]}, "run_times": {"this_property": ["r²SCAN relaxation in a fixed cell for the elastic constants, 2 runs (10 atoms, 5×5×5 k-mesh, 5 steps): 8 to 10 s each on 16 vCPUs (AMD EPYC).", "r²SCAN relaxation in a fixed cell for the elastic constants, 3 runs (10 atoms, 5×5×5 k-mesh): from 10 s (1 step) to 14 s (4 steps) on 4 vCPUs (AMD EPYC), summing to 37 s.", "Together these used 7.3 vCPU-minutes."]}}